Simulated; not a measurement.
{"series": "Ru(dmpd)2* → Ru(CH3C(CH)CHC(CH2)CH3)(dmpd)* + H* (dmpd is 2,4-dimethylpentadienyl, C7H11) on Ru(10-15)", "what_changes": "the layer that covers the face", "about": "These values are gathered from the members' own records, and the series may have further members that aren't given here. A pair of members is compared in the methods that have both. The methods disagree on it if two put it in opposite orders, each by more than any stated margin, and it's otherwise too close to tell if one is within that margin. Signs are counted likewise. A percentage is null where the mean size is within the margin. Agreement between methods doesn't show that they're right.", "quantities": [{"quantity": "the top above the free molecule, in eV", "methods_and_checks": ["Plane-wave PAW DFT. rev-vdW-DF2 made the structures and vibrations, from starts that learned potentials proposed, and r²SCAN+rVV10, optB88-vdW and RPBE are single points on those structures. optB88-vdW is close kin to rev-vdW-DF2, so their agreement shows little. RPBE has no dispersion, so it binds large fragments too weakly, to the slab and to each other. A star marks what is adsorbed. Energies are electronic, with no zero-point energy unless they say so. PET-MAD ran with D3 dispersion. A covered cell keeps its whole layer, and no barrier to getting through that is counted. Against 15 barriers of small molecules on Ru, Rh, Ir and NiAl, derived from measurements (three are those of functionals that match molecular beams, one of them RPBE), the mean absolute error was 0.41 eV (46% of the mean size) in rev-vdW-DF2, 0.50 (55%) in r²SCAN+rVV10, 0.35 (39%) in optB88-vdW and 0.16 (18%) in RPBE. On average rev-vdW-DF2 put the 7 from the gas 0.56 eV (77%) too low, the 5 splittings on the surface 0.29 eV (31%) too low and the 3 recombinations 0.28 eV (22%) too high. In rev-vdW-DF2, 29 differences between them of over 0.2 eV (0.87 on average) were 58% off, and 86% had the right sign. So rev-vdW-DF2 missed our pass mark (0.2 eV and 25%, with differences under 50% off and 85% right in sign). RPBE met it. Trends between faces are barely tested. No measured case had a halogen, a precursor or a large ligand, or was on Mo or a silicide. That check is of clean faces. Among spectators only two values were checked, water's binding among O on Ru and CO's barrier to burning among O on Rh (with 0.44 of a layer, against the measured 0.5), and the mean absolute error was 0.18 eV (20% of the mean size) in rev-vdW-DF2, 0.33 (37%) in r²SCAN+rVV10, 0.18 (21%) in optB88-vdW and 0.27 (30%) in RPBE. These are too few for a pass."], "members": [{"member": "none", "rev-vdW-DF2": -4.65, "r²SCAN+rVV10": -5.3, "optB88-vdW": -4.37, "RPBE": -1.22}, {"member": "dmpd*, 2 in the cell, or 1.2 a nm² (dmpd is 2,4-dimethylpentadienyl, C7H11)", "note": "Its own record lists doubts.", "rev-vdW-DF2": -2.96, "r²SCAN+rVV10": -3.39, "optB88-vdW": -2.84, "RPBE": 1.24}, {"member": "CO*, 10 in the cell, or 5.9 a nm²", "note": "Its own record lists doubts.", "rev-vdW-DF2": -3.51, "r²SCAN+rVV10": -4.16, "optB88-vdW": -3.29, "RPBE": 1.43}, {"member": "NH*, 10 in the cell, or 5.9 a nm²", "note": "Its own record lists doubts. ", "rev-vdW-DF2": -1.46, "r²SCAN+rVV10": -1.98, "optB88-vdW": -1.32, "RPBE": 2.16}, {"member": "O*, 10 in the cell, or 5.9 a nm²", "note": "Its own record lists doubts. ", "rev-vdW-DF2": -2.31, "r²SCAN+rVV10": -2.91, "optB88-vdW": -2.17, "RPBE": 1.74}, {"member": "H*, 20 in the cell, or 11.8 a nm²", "note": "Its own record lists doubts.", "rev-vdW-DF2": -2.32, "r²SCAN+rVV10": -2.87, "optB88-vdW": -2.01, "RPBE": 1.33}], "agreement": {"margin": 0.05, "all methods but RPBE": {"on_each_member's_sign": {"agree": 6, "disagree": 0}, "on_each_pair's_order": {"agree": 14, "disagree": 0, "too_close_to_tell": 1}}, "all methods": {"on_each_member's_sign": {"agree": 1, "disagree": 5}, "on_each_pair's_order": {"agree": 12, "disagree": 3}}, "r²SCAN+rVV10 against rev-vdW-DF2": {"on_each_member's_sign": {"agree": 6, "disagree": 0}, "on_each_pair's_order": {"agree": 14, "disagree": 0, "too_close_to_tell": 1}, "mean_difference": -0.567, "mean_absolute_difference_as_percent_of_the_mean_size": 19.8, "mean_absolute_difference_in_changes_between_members_as_percent_of_their_mean_size": 7.6}, "optB88-vdW against rev-vdW-DF2": {"on_each_member's_sign": {"agree": 6, "disagree": 0}, "on_each_pair's_order": {"agree": 14, "disagree": 0, "too_close_to_tell": 1}, "mean_difference": 0.202, "mean_absolute_difference_as_percent_of_the_mean_size": 7.0, "mean_absolute_difference_in_changes_between_members_as_percent_of_their_mean_size": 7.2}, "RPBE against rev-vdW-DF2": {"on_each_member's_sign": {"agree": 1, "disagree": 5}, "on_each_pair's_order": {"agree": 12, "disagree": 2, "too_close_to_tell": 1}, "mean_difference": 3.98, "mean_absolute_difference_as_percent_of_the_mean_size": 138.8, "mean_absolute_difference_in_changes_between_members_as_percent_of_their_mean_size": 48.0}}}]}